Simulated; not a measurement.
{"formula": "La4Zn2N", "space_group": "C2/m", "property": "plasma frequency and Fermi velocity", "method": {"name": "r²SCAN", "program": "The DFT code and BoltzTraP2 26.3.1", "known_error": "In our tests on 28 metals, its plasma frequencies missed the measured ones by 13% in the median and were mostly too high, most of all in the magnets Fe and FeSn, at 1.7 and 2.6 times the measured."}, "notes": ["BoltzTraP2 interpolated the bands from 2254 irreducible k-points. The sums over the Fermi surface are at 300 K, without spin–orbit coupling. The plasma frequency is Drude's, unscreened. All electrons are taken to have one mean free path λ, which isn't calculated. Correlations that make electrons heavier are left out."], "caution": "The crystal's structure or ground state is in some doubt; see the notes after the results.", "values": {"plasma_frequency_eV": 2.86, "rms_fermi_velocity_1e5_m_per_s": 3.31, "resistivity_times_mean_free_path_1e-16_ohm_m2": 21.0, "lowest_plasma_frequency_eV": 2.41, "highest_plasma_frequency_eV": 3.45, "resistivity_times_mean_free_path_along_best_axis_1e-16_ohm_m2": 15.0, "resistivity_times_mean_free_path_along_worst_axis_1e-16_ohm_m2": 27.9}, "structure": {"cell": {"a": 12.963, "b": 3.877, "c": 8.723, "beta": 123.43}, "sites": [["La", "4i", 0.0809, 0, 0.338], ["La", "4i", 0.349, 0, 0.9352], ["Zn", "4i", 0.3815, 0, 0.3405], ["N", "2a", 0, 0, 0]], "relaxed_in": "r²SCAN", "starting_structure": "a calculated one from the Alexandria database"}, "ground_state": {"method": "r²SCAN", "program": "dft", "energy_above_hull_meV_per_atom": 52, "magnetic_order": "none", "kind_of_order_is_decided_in_this_method": false}, "notes_on_the_results": {"notes": ["The plasma frequency is 3.45 eV along c, 2.61 along b and 2.41 normal to the bc plane, with a root mean square of 2.86. On their own k-mesh, these sums have 0.75 states per eV and atom at the Fermi level.", "The resistivity times λ is 15.0 × 10⁻¹⁶ Ω m² along c, 24.9 along b and 27.9 normal to the bc plane, with a harmonic mean of 21.0.", "The remaining notes are on the crystal's structure and ground state.", "The magnetic order is undecided, since the lowest states are too close to rank with confidence."]}, "run_times": {"this_property": ["r²SCAN single point with band energies, 7 runs (7 atoms, 240 k-points): from 11 s (bands at 320 k-points) to 45 s (bands at 2,254 k-points) on 16 vCPUs (AMD EPYC), summing to 2.4 min.", "BoltzTraP2, band interpolation and Boltzmann transport, 4 runs (7 atoms, 6 bands): from 3 s (128 irreducible k-points) to 20 s (2,254 irreducible k-points) on 4 vCPUs (Intel Xeon), summing to 31 s.", "Together these used 40 vCPU-minutes."]}}